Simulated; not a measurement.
{"film": "amorphous In–Zn oxide (In:Zn = 1:5)", "defect": "an oxygen vacancy", "series": "Oxygen vacancies in amorphous In–Zn oxide (In:Zn = 1:5), from site to site", "method": "Plane-wave PAW DFT in our DFT code, at the one k-point (¼, ¼, ¼) and at the film's own fixed lattice. r²SCAN found the structures, with the middle of a smooth cutoff at 330 eV in the searches and then at 540 eV. HSE06, DD-PBE0 and HISS are single points at those structures, at 510 eV. DD-PBE0 has 1/ε∞ = 0.253 of exact exchange, by the film's calculated ε∞, and HISS is a double range-separated hybrid. An even number of electrons was relaxed without spin, and then tested for a lower magnetic state in r²SCAN, but in the hybrids only at saddles with a narrow gap. \"HSE06, relaxed\" is no single point, but has each structure converged again in HSE06. At each charge DFT relaxed starting structures about the site, and for a full shell that stayed there a learned potential proposed more. The lowest form at the site was taken, which needn't be the lowest in the cell. Where hops were searched, it then settled, step by step, into any lower minimum that it reaches with its electrons kept, either over less than 0.2 eV or, if that minimum is no hop away, by a way no higher than its lowest hop. Values are for the settled form unless they say otherwise. A vacancy lies at that O site of the perfect film which is left over when all O are matched to those by the least movement, so it can move while trapped electrons stay on some of the same metals. An ionised one often settles at another site, and its main level then includes that move. Annealing, which wasn't done, would let an ionised one find lower sites and the glass close up further about it, and so raise its levels. A formation energy has the Fermi level at the conduction edge, counts O from ½O₂ and H from ½H₂ at rest, and has Kumagai and Oba's correction for a charge's images. A level (q/q′) is the Fermi level at which those charges tie. Levels are counted from the same method's conduction edge in the perfect cell, with its atoms at rest, so a negative one is in the gap and a positive one in the band. That edge is at Γ, from a 2×2×2 mesh. Electrons that spread over more than a quarter of the atoms are the band's, and give no value. Atoms' shares and charges, lengths and harmonic wavenumbers are r²SCAN's. A free energy adds the ideal gas and three modes for each atom that comes or goes, and no other change in the film's vibrations or edges. To see whether the glass itself had relaxed, each full shell's form was undone, with any missing O put back in the best of up to 25 holes. A form one hop away wasn't, and may include such a gain. It's the end of one of the lowest few hops, and others may end lower. In, Ga and Zn count as bonded to O within 2.65, 2.35 and 2.5 Å, and to H within 2.45, 2.2 and 2.25. A bond to O is broken or made if it passes that by 0.15 Å on both sides. Coordinates are in Å from the O, the vacant site, the H or the middle of two H.", "film's_making": "The film is modelled by 6 cubic, periodic and stoichiometric cells of 150 atoms, with no surface and no hydrogen of their own. A learned potential cooled each from a melt, at 30 K/ps from 1,900 to 700 K, at no pressure. Most compositions were cooled more slowly, but those like this one then tend to crystallise. 2 more of this film's cells were dropped for beginning to crystallise. r²SCAN relaxed the cells to zero pressure, though a cube keeps a shear stress of about 1 GPa, and aged them: it put a vacancy (neutral, and +2) or a proton at each O, or a hydride beside each metal atom, relaxed, undid that and relaxed again, and kept any form that was over 0.04 eV lower with no O–O or metal–metal bond. A wider search can still find lower ones. A sputtered or ALD film isn't made so, and its structure may differ.", "known_errors": "At 34 sites r²SCAN's search was repeated with twice the effort and another seed. Of their 60 forms, 49 kept their energy within 0.05 eV. Seven came out lower, by up to 0.4 eV (about 30% of r²SCAN's gap), and four higher, by up to 0.75. Forms in five compositions were relaxed again in cells eight times as large, in r²SCAN at the lower cutoff and with no new search. Some bare vacancies then gave their electrons to the band, and fell by 0.4 to 1.5 eV (30% of r²SCAN's gap or more), so the small cell can hold forms that a film wouldn't. They were all three neutral ones whose filled level lay within 0.3 eV of the conduction edge, three of 13 from there to 0.7, and seven of nine at +1 within 0.6, but none of 13 deeper forms. With electrons kept at the defect, 39 levels moved by 0.05 eV (root mean square; 4% of that gap), and 81 formation energies by 0.06, but 20 others, in which more than five atoms move over 0.5 Å, by 0.18 (15%). At the same structures, 16 r²SCAN levels differed in VASP by 0.04 eV, and 40 formation energies by 0.07 (root mean squares; 3 and 5% of the gap). From each method's conduction edge, 29 levels lay on average 0.57 eV higher in r²SCAN than in the RPA with G₀W₀'s edge, and 0.40 higher in HSE06 (19 and 14% of G₀W₀'s gap). DD-PBE0's and HISS's differed from the RPA's by 2 and 5% of it (root mean squares), though their gaps are 17% wider. Where the ionised vacancy barely stays at its site, how far it settles depends on the search. ", "lab_check": "We found no measured thermodynamic level or formation energy of this defect in an amorphous film, so those and their trends with composition are unchecked. In crystalline ZnO, each method makes the vacancy deep, with no stable +1 charge, as is observed. Its filled level's depth there was 32% (1.0 eV) less than its absorption peak's energy in HSE06, which misses our bar of 0.8 eV, and 9 to 11% less in DD-PBE0 and HISS. With no bar set, 53 neutral vacancies' filled levels in amorphous InGaZnO₄ were compared with the mean optical depths of states in two sorts of transistor, which were put down to vacancies only by comparison with DFT. On average HSE06's were 17 and 31% too shallow, DD-PBE0's 36 and 13% too deep, and HISS's within 15%. HSE06's gap of amorphous InGaZnO₄ is 21% under measured ones, and DD-PBE0's and HISS's are 8 to 9% over.", "cell": {"atoms": "In12 Zn60 O78", "side_Å": 12.24, "film's_density_g/cm³": 5.92}, "site": "cell 3, site 78 (InZn3), an O that was chosen at random, apart from its cell's others", "that_O_in_the_perfect_film": {"its_metals_(and_how_many_O_each_has)": "Zn at 1.98 Å (4 O), Zn at 2.01 Å (4 O), Zn at 2.01 Å (4 O), In at 2.17 Å (5 O)", "Bader_charge_e": -1.27, "electron's_potential_energy_over_the_mean_at_O_eV": -0.67, "atoms_within_3.5_Å_xyz": "O 0.00 0.00 0.00; Zn 0.03 1.97 0.21; Zn -1.12 -0.50 -1.59; Zn -0.56 -0.60 1.84; In 2.05 -0.48 -0.51; O -0.11 -2.58 1.73; O 1.71 0.25 -2.61; O 1.87 -2.45 -0.98; O 0.23 2.94 -1.45; O 1.98 2.58 0.61; O -0.81 2.64 1.84; O -2.55 -0.54 2.06; O -0.59 -2.03 -2.64; O -3.09 -0.19 -1.45; O -1.06 0.79 -3.16; O 3.05 -0.57 1.48; O 0.44 -0.08 3.44"}, "cell's_gap_eV": {"r²SCAN": 0.87, "HSE06": 1.99, "DD-PBE0": 2.71, "HISS": 2.87, "HSE06, relaxed": 2.01}, "calculated_static_permittivity_in_the_correction": 12.1, "charges": [{"charge": "+2", "starting_structures": "30, of which 9 went to another place or bonding", "has_settled_at_another_O_site": {"its_metals_(and_how_many_O_each_has)": "In at 2.18 Å (6 O), In at 2.18 Å (5 O), Zn at 2.19 Å (4 O), In at 2.24 Å (5 O)", "Bader_charge_e": -1.28, "electron's_potential_energy_over_the_mean_at_O_eV": -0.11}, "from_the_chosen_site_Å": 3.44, "film's_change": {"furthest_move": "O by 3.58 Å", "move_over_0.5_Å": "2 O and 3 Zn", "bonds_broken": "2 In–O and 4 Zn–O", "bonds_made": "5 Zn–O"}, "atoms_within_3.5_Å_xyz": "O 0.66 0.88 -2.04; In 0.58 2.23 -0.42; In -0.29 0.18 2.33; O 1.03 1.59 1.46; In -1.30 0.15 -2.37; Zn 2.63 -0.76 0.35; O 1.68 -1.02 2.00; O -2.48 0.52 1.88; Zn -1.62 -2.64 -0.75; O -1.16 -1.84 -2.41; O -1.00 -1.75 2.69; O -1.17 3.13 -0.94", "formation_energy_eV": {"r²SCAN": 3.13, "HSE06": 3.31, "DD-PBE0": 3.95, "HISS": 4.23, "HSE06, relaxed": 3.33}, "of_which_the_images'_correction_in_r²SCAN_eV": 0.43, "formation_energy_at_the_chosen_site,_before_it_settles_eV": {"r²SCAN": 4.77, "HSE06": 5.05, "DD-PBE0": 5.7, "HISS": 6.05, "HSE06, relaxed": 5.08}}, {"charge": "+1", "starting_structures": "5, of which 1 gave electrons to the conduction band", "trapped_electrons": {"of_the_highest_filled_level": "Zn with 3 O has 15% (and gains 0.27 e), In with 4 O has 14% (and gains 0.32 e), Zn with 3 O has 7% (and gains 0.12 e), Zn with 3 O has 7% (and gains 0.10 e)", "closest_of_those_metals": "Zn–In at 3.08 Å, against 3.26 in the perfect film"}, "film's_change": {"furthest_move": "O by 0.62 Å", "move_over_0.5_Å": "1 O and 1 Zn", "bonds_broken": "1 Zn–O"}, "trapped_electrons'_Kohn–Sham_level_eV": {"r²SCAN": -0.72, "HSE06": -1.37, "DD-PBE0": -2.06, "HISS": -1.97, "HSE06, relaxed": -1.22}, "formation_energy_eV": {"r²SCAN": 4.79, "HSE06": 4.86, "DD-PBE0": 5.2, "HISS": 5.59, "HSE06, relaxed": 4.86}, "of_which_the_images'_correction_in_r²SCAN_eV": 0.12}, {"charge": "0", "starting_structures": "35", "trapped_electrons": {"in_a_bond_whose_level_is_mixed_with_r²SCAN's_highest_valence_state,_or_lies_under_it": "In with 3 O (and gains 0.68 e), Zn with 3 O (and gains 0.37 e)", "closest_of_those_metals": "In–Zn at 2.73 Å, against 3.26 in the perfect film"}, "film's_change": {"furthest_move": "O by 1.03 Å", "move_over_0.5_Å": "2 O and 1 Zn", "bonds_broken": "1 In–O and 1 Zn–O", "bonds_made": "1 In–O and 1 Zn–O"}, "atoms_within_3.5_Å_xyz": "Zn 0.16 1.73 0.19; In 1.72 -0.46 -0.25; Zn -1.03 -0.42 -1.76; Zn -0.57 -0.63 2.04; O -0.14 -2.54 1.73; O 1.77 -2.40 -0.92; O -0.78 2.49 1.74; Zn -3.17 -0.02 0.37; O 0.23 2.88 -1.40; O 2.04 2.50 0.62; O -2.52 -0.50 2.11; O -2.98 -0.16 -1.50; O 2.91 -0.65 1.56; O -0.50 -1.98 -2.70; O -1.05 0.89 -3.21", "trapped_electrons'_Kohn–Sham_level_eV": {"HSE06": -1.94, "DD-PBE0": -2.63, "HISS": -2.63, "HSE06, relaxed": -1.88}, "formation_energy_eV": {"r²SCAN": 4.05, "HSE06": 3.82, "DD-PBE0": 3.84, "HISS": 4.15, "HSE06, relaxed": 3.81}}], "level_(+2/0)_from_the_conduction_edge_eV": {"r²SCAN": 0.46, "HSE06": 0.26, "DD-PBE0": -0.06, "HISS": -0.04, "HSE06, relaxed": 0.24}, "stable_charge_at_the_conduction_edge,_before_any_hop": {"r²SCAN": "+2", "HSE06": "+2", "DD-PBE0": "0", "HISS": "0", "HSE06, relaxed": "+2"}, "those_methods_agree_on_it": false, "levels_with_every_charge_at_the_chosen_site_eV": {"(+2/0)": {"r²SCAN": -0.36, "HSE06": -0.62, "DD-PBE0": -0.93, "HISS": -0.95, "HSE06, relaxed": -0.63}, "(+2/+1)": {"r²SCAN": 0.02, "HSE06": -0.19, "DD-PBE0": -0.5, "HISS": -0.47, "HSE06, relaxed": -0.22}, "(+1/0)": {"r²SCAN": -0.74, "HSE06": -1.04, "DD-PBE0": -1.36, "HISS": -1.43, "HSE06, relaxed": -1.05}}, "correlation_energy_U_there,_the_second_electron's_level_less_the_first's_eV": {"r²SCAN": -0.76, "HSE06": -0.85, "DD-PBE0": -0.86, "HISS": -0.97, "HSE06, relaxed": -0.83}, "notes": ["At charge 0, the film doesn't go back once the defect is undone, but in r²SCAN stays 0.19 eV over where it began."], "note_on_the_runs": "A run of rough relaxations has up to four, with the time of all and the steps of the longest.", "run_times": ["rough r²SCAN relaxations of a search, in our DFT code, 51 runs (149 to 150 atoms): 36 to 1,841 s each on 4 vCPUs (AMD EPYC, Intel Xeon).", "relaxations with a learned potential, and not DFT, 2 runs (149 atoms): 4 to 5 s each on one shared H100.", "r²SCAN relaxation and single point, in our DFT code, 7 runs (149 to 150 atoms): 155 to 306 s each on 8 vCPUs (AMD EPYC, Intel Xeon).", "single points in HSE06, DD-PBE0, HISS, with the search for lower states, in our DFT code, 5 runs (149 to 150 atoms): 37 to 124 s each on one H100.", "HSE06 relaxation and single point, in our DFT code, 5 runs (149 to 150 atoms): 21 to 52 s each on one H100.", "the molecule O₂ in each method, in our DFT code (2 atoms): 44 s on one H200.", "r²SCAN force constants by finite differences, in our DFT code (150 atoms): 393 s on 8 vCPUs (Intel Xeon).", "single points in r²SCAN, HSE06, DD-PBE0, HISS, with the search for lower states, in our DFT code (150 atoms): 119 s on one H100.", "single points in HSE06, with the search for lower states, in our DFT code (150 atoms): 34 s on one H100."]}